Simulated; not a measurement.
{"formula": "Mg2(PO4)(OH)", "space_group": "Pnma", "property": "Bader charges", "method": {"name": "r²SCAN, with Bader's analysis of the density", "program": "our DFT code", "known_error": "In our tests on over 100 crystals, our DFT code's and VASP's mean charges of an element differed by 0.01 e in the median, and by about 0.3 e at most, in perchlorates, where our DFT code's match a calculation with all the electrons."}, "notes": ["Sites are numbered by element in the order of the structure's list, and are given only where an element's atoms differ by 0.05 e or more.", "A Bader charge is not an oxidation state: in a salt it's usually smaller, and in an alloy it also counts how the atoms share the space.", "Our own script averages the atoms' charges, and gives any maximum of the density on a bond between two like atoms of a non-metal or metalloid to those atoms.", "The remaining notes are on the crystal's structure and ground state.", "A real form can lie above another if it is made at high pressure or temperature. DFT can also misrank two forms, as r²SCAN puts rutile above anatase, and hcp Co above bcc.", "The gap in r²SCAN is typically 20 to 30% too narrow, by our tests."], "caution": "The crystal's structure or ground state is in some doubt; see the notes after the results.", "values": {"mean_charges_e": {"Mg": 1.77, "H": 0.56, "P": 3.9, "O": -1.6}, "charges_of_unlike_sites_e": {"O1": -1.44, "O2": -1.66, "O3": -1.62, "O4": -1.64}, "mean_basin_volumes_Å3": {"Mg": 4.8, "H": 2.7, "P": 2.7, "O": 15.7}}, "structure": {"cell": {"a": 8.24, "b": 6.137, "c": 7.391}, "sites": [["Mg", "4a", 0, 0, 0], ["Mg", "4c", 0.177, 0.25, 0.4226], ["H", "4c", 0.4479, 0.25, 0.2348], ["P", "4c", 0.3237, 0.25, 0.8331], ["O", "4c", 0.0413, 0.25, 0.186], ["O", "4c", 0.3651, 0.25, 0.6268], ["O", "4c", 0.4803, 0.25, 0.9387], ["O", "8d", 0.2218, 0.0456, 0.8754]], "relaxed_in": "r²SCAN", "starting_structure": "a calculated one from the Materials Project"}, "ground_state": {"method": "r²SCAN", "program": "our DFT code", "energy_above_hull_meV_per_atom": 6, "magnetic_order": "none"}, "notes_on_the_results": {"notes": ["The remaining notes are on the crystal's structure and ground state.", "The crystal lies 6 meV per atom above another structure of this formula, one built by analogy with a form of Zn₂HPO₅, in space group Pnnm."]}, "run_times": {"this_property": ["Our DFT code, r²SCAN single point with Bader charges (36 atoms, 120 k-points): 24 s on 16 vCPUs (AMD EPYC)."]}}